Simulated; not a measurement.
{"formula": "Gd2WO6", "space_group": "P2_12_12_1", "property": "surface energy and band edges", "of": {"face": "(1 2 0)", "termination": "half a plane of O, with half a plane of O at 0.13 Å and O at 0.53 Å beneath it as cut"}, "method": {"name": "r²SCAN on a slab, with HSE06 for the band edges that are marked so", "program": "dft", "known_error": "Magnets with a gap are untested, and on ten faces of other crystals ionisation energies were on average 0.8 eV too low in r²SCAN and 0.4 eV off in HSE06, and up to 1.7 and 1.1 too low."}, "notes": ["The slab was started in the crystal's magnetic order, and no other was tried at the face.", "The band edges are the crystal's own, and leave out the face's states in the gap.", "The moments are sizes, for each element's outermost atoms, however deep those lie. Each is within a sphere whose radius is about 0.4 of its atom's shortest bond, so a change in that bond at the face changes the value by that alone.", "The cut isn't flat, but goes round some atoms.", "The cut breaks 10.0 Gd–O (2.28 to 2.59 Å) and 2.9 W–O (1.90 to 1.94 Å) bonds per nm², for the two new faces together.", "The slab's atoms weren't shaken in DFT, so any distortion that orders the orbitals at the face may have been missed. In our tests with a U on six faces whose ions have a choice of orbitals, shaking lowered two surface energies, by 12 and 23%.", "The slab is bare and stoichiometric. A learned potential (PET-OMat, with Tb for Gd) chose its cut and starting positions, from which r²SCAN relaxed it, with its middle held. A reconstruction may have been missed.", "The values leave out spin–orbit coupling.", "The remaining notes are on the crystal's structure and ground state.", "A real form can lie above another if it is made at high pressure or temperature. DFT can also misrank two forms, as r²SCAN puts rutile above anatase, and hcp Co above bcc.", "In a wide-gap oxide of Ti, V, Nb, Ta, Mo or W, the gap in r²SCAN is typically 0 to 15% below the measured edge of absorption, by our tests.", "r²SCAN can choose the wrong magnetic order, or give one to a crystal that really has none."], "caution": "The crystal's structure or ground state is in some doubt; see the notes after the results.", "structure": {"cell": {"a": 5.286, "b": 9.15, "c": 10.015}, "sites": [["Gd", "4a", 0.0218, 0.1037, 0.4648], ["Gd", "4a", 0.0342, 0.2194, 0.8711], ["W", "4a", 0.0405, 0.4954, 0.3482], ["O", "4a", 0.077, 0.8464, 0.0288], ["O", "4a", 0.1731, 0.9519, 0.2924], ["O", "4a", 0.1872, 0.6364, 0.8201], ["O", "4a", 0.1897, 0.6383, 0.2379], ["O", "4a", 0.226, 0.112, 0.0668], ["O", "4a", 0.2495, 0.5897, 0.492]], "relaxed_in": "r²SCAN", "starting_structure": "a calculated one from the Materials Project", "slab": {"atoms": 180, "thickness_A": 17.3, "surface_cell": {"a": 10.02, "b": 13.98, "gamma": 90.0}}}, "values": {"surface_energy_J_per_m2": 0.98, "ionisation_energy_eV": 7.02, "electron_affinity_eV": 3.21, "ionisation_energy_hse06_eV": 7.79, "electron_affinity_hse06_eV": 2.83, "gap_at_face_eV": 3.07, "filled_surface_states_above_valence_top_eV": 0.73, "tensile_surface_stress_averaged_over_directions_N_per_m": 1.4, "outer_atoms_move_out_from_slab_middle_A": {"O": -0.05}, "moment_within_spheres_of_topmost_atoms_μB": {"Gd": 6.81}, "their_moment_within_spheres_in_the_crystal_μB": {"Gd": 6.87}}, "ground_state": {"method": "r²SCAN", "program": "dft", "energy_above_hull_meV_per_atom": 8, "magnetic_order": "antiferromagnetic", "kind_of_order_is_decided_in_this_method": false}, "notes_on_the_results": {"notes": ["Another cut of this face gives 0.98 J/m².", "The remaining notes are on the crystal's structure and ground state.", "The crystal lies 8 meV per atom above another structure of this formula, one built by analogy with a form of Sm₂WO₆, in space group P2/c.", "The magnetic order is undecided, since the lowest states are too close to rank with confidence."]}, "run_times": {"this_property": ["The learned potential PET-OMat, first guess at the structure, which DFT may not use (36 atoms): 12 s on 4 vCPUs (AMD EPYC).", "The learned potential PET-OMat, screening and relaxations of candidate slabs, 4 runs: from 1.7 min (at most 96 atoms, 1 face) to 9.0 min (at most 200 atoms, 8 faces) on 16 vCPUs, summing to 16 min.", "r²SCAN relaxation in a fixed cell, 8 runs (spin-polarised, cell with vacuum): from 2.5 min (72 atoms, 8 k-points, 8 steps) to 9.7 min (180 atoms, 4 k-points, 7 steps) on 16 vCPUs (AMD EPYC), summing to 42 min.", "r²SCAN single point, 15 runs (spin-polarised): from 25 s (36 atoms, 24 k-points) to 4.9 min (180 atoms, 4 k-points, cell with vacuum) on 16 vCPUs (AMD EPYC), summing to 28 min.", "r²SCAN single point with band energies, 6 runs (spin-polarised): from 21 s (36 atoms, 12 k-points, bands at 1 k-point) to 16 min (180 atoms, 4 k-points, bands at 14 k-points, cell with vacuum) on 16 vCPUs (AMD EPYC), summing to 47 min.", "HSE06 single point with band energies (36 atoms, 12 k-points, bands at 2 k-points, spin-polarised): 2.7 min on 16 vCPUs (AMD EPYC).", "HSE06 single point, 4 runs (spin-polarised, cell with vacuum): from 71 min (72 atoms, 6 k-points) to 3.3 h (108 atoms, 2 k-points) on 32 vCPUs, summing to 8.5 h.", "Together these used 310 vCPU-hours.", "These runs were for 4 cuts of its faces together."]}}